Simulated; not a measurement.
{"formula": "Sb2Te2S", "space_group": "R-3m", "property": "point defect", "of": {"defect": "N on Te's site"}, "method": {"name": "HSE06 supercell at one k-point, with the atoms held where r²SCAN+rVV10 left them after a search in PBEsol, and corrected for its size", "program": "VASP 6.6.1, with our DFT code for the band gap and the permittivities, and pydefect 0.10.1 for the correction", "known_error": "Only two deep acceptors' levels were checked, which were 0.06 and 0.13 eV deeper than measured."}, "notes": ["Charges from +1 to −1 were calculated, in a supercell of 50 atoms whose images lie 11.0 Å apart. There, at one mean-value k-point, away from Γ, VASP relaxed eight defect structures with PBEsol, and then, with r²SCAN+rVV10, the best at each charge that the defect held. A relaxation stops, often at its first step in the second functional, once it is predicted to gain under 4 meV more in the first or 8 meV in the second, and that gain is counted. One that runs out of steps may have up to 50 meV left. The size correction (after Kumagai and Oba) uses a static permittivity of 17 to 156 by axis, from our DFT code's perturbation theory with r²SCAN. That functional gives this crystal a direct gap of only 0.30 eV, so the permittivity is a rough one, from a coarse k-mesh that avoids the points of high symmetry.", "Only the nearest neighbours are listed, so longer bonds may be left out.", "A shallow level's depth isn't the hybrid's own, since the model takes its mass and permittivity from the study in r²SCAN.", "The remaining notes are on the crystal's structure and ground state.", "Without spin–orbit coupling, a narrow gap in r²SCAN+rVV10 of a compound of Sb, Te, Hg or Tl can be too wide as well as too narrow.", "With spin–orbit coupling a gap in r²SCAN+rVV10 is usually too narrow, so it needn't be nearer the real one than the gap without."], "caution": "Some of these results are doubtful; see the notes after them.", "values": {"host_band_gap_eV": 0.46, "stable_charges": [0, -1], "transition_levels": [{"charges": "0/-1", "above_valence_band_eV": 0.0, "below_conduction_band_eV": 0.46, "kind": "shallow acceptor"}]}, "structure": {"cell": {"a": 4.156, "c": 30.055}, "sites": [["Sb", "6c", 0, 0, 0.3887], ["Te", "6c", 0, 0, 0.2199], ["S", "3a", 0, 0, 0]], "relaxed_in": "r²SCAN+rVV10", "starting_structure": "a calculated one from the Alexandria database"}, "ground_state": {"method": "r²SCAN+rVV10", "program": "our DFT code", "energy_above_hull_meV_per_atom": 2, "magnetic_order": "none"}, "notes_on_the_results": {"notes": ["VASP then ran HSE06 on two of the defect's structures and on the perfect cell, with the atoms held. Those are the states that were stable in r²SCAN or might become so, and the hybrid hasn't tested any other charge. The valence-band top is the perfect cell's highest level, moved by r²SCAN's step from its k-point to the true top, and the gap of 0.5 eV is HSE06's by our DFT code. Spin–orbit coupling is left out, and may narrow that gap by up to a few tenths of an eV.", "As the Fermi level rises through the gap, the defect's charge goes from 0 to −1. (0/−1) is shallow: no deeper state of its hole was found, and a hydrogen-like model with a calculated band mass of 0.17 free-electron masses binds it by under 0.01 eV. No positive state was found to be stable in the gap.", "Counting from the valence-band top, the study from r²SCAN+rVV10's energies, in the same gap, has (0/−1) shallow, under 0.01 eV from the valence-band top by a hydrogen-like model.", "At a charge of −1, it has 3 Sb at 2.13 Å, where Te had 3 Sb at 2.97 Å, and lies 1.1 Å off the site.", "In HSE06 some of the charge is in a band at a charge of 0, so that state is left out.", "These further numbers aren't settled. A state at a charge of 0 isn't counted, since some of the charge is in a band. If it is counted, then by HSE06's own states, at 0 and −1, (0/−1) lies 0.30 eV inside the valence band. The energy of so spread a hole depends on the cell. At its one k-point, the perfect crystal's highest filled level lies 0.37 eV below the valence-band top, and the hole gains up to 0.09 eV by exchange with itself."]}, "run_times": {"this_property": ["Our DFT code, r²SCAN single point, 2 runs (5 atoms): 6 s (100 k-points) and 8 s (338 k-points) on 4 vCPUs (AMD EPYC).", "Our DFT code, r²SCAN single point with band energies, 4 runs (5 atoms): from 4 s (121 k-points, bands at 4 k-points) to 7 s (169 k-points, bands at 88 k-points) on 4 vCPUs (AMD EPYC), summing to 23 s.", "Our DFT code, HSE06 single point with band energies (5 atoms, 100 k-points, bands at 4 k-points): 38 s on 16 vCPUs (AMD EPYC).", "Our DFT code, r²SCAN DFPT permittivity and Born charges with their ground state (5 atoms, 64 k-points): 3.6 min on 4 vCPUs (AMD EPYC).", "Our DFT code, r²SCAN DFPT Γ-point phonons with their ground state (5 atoms, 64 k-points): 7.0 min on 4 vCPUs (AMD EPYC).", "pydefect, finite-size charge corrections, 8 runs: 2 to 3 s each on 4 vCPUs, summing to 20 s.", "Its runs, timed or not, include those on the perfect crystal, and the semilocal search for the defect's structures."]}}